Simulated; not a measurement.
{"property": "binding energies and charge levels of a defect pair", "host": "polar orthorhombic HfO₂", "formula": "HfO2", "space_group": "Pca2_1", "defect": "Mg on a site of Hf next to Mg on a site of Hf", "symbol": "Mg_Hf–Mg_Hf", "method": "The defects' values and the gaps are calculated by DFT, and not measured. The main ones are the hybrid HSE06's, with PBE0's and r²SCAN's beside them where those were obtained. The program is the DFT code (and for some runs version 0.2.0), a plane-wave PAW code, at 420 eV, with one mean-value k-point in each supercell. In every functional the cell is held at r²SCAN's lattice, and the host's sites and the distances between them are r²SCAN's. At each charge r²SCAN relaxed many starts in the small cell (sites, bonds made or broken, spins and random moves), and the best of those in the main cell. HSE06 then relaxed the best few at the charges that might be stable, with further starts where a carrier might settle on one atom. PBE0, whose gap is wider, relaxed HSE06's lowest states again. Charged cells have Kumagai and Oba's correction (Phys. Rev. B 89, 195205), by our own code, with the static permittivity. Band edges are the perfect crystal's in the same functional, a hybrid's from a coarse mesh plus r²SCAN's change to a fine one, and they aren't shifted to the measured gap. As a check of the size, r²SCAN's lowest structures were relaxed again in the large cell. There is no spin–orbit coupling, dispersion term or vibrational energy. Each run's spin is collinear and fixed. Open shells with no net spin were tried only on dangling bonds in a covalent crystal, or where some moments had turned over by themselves. Holes on separate anions were mostly tried only with parallel spins, so their net spin is undecided.", "known_error": "Against 60 measured levels of pairs, most of them in Si and none a deep one in an oxide, this method's HSE06 missed by 0.09 eV on average and by at most 0.42, so close levels or spins may be in the wrong order, and 14 of the 60 came out metastable or at or beyond a band's edge. Against 18 measured binding energies HSE06 missed by 0.21 eV on average and by at most 0.74, nearly always binding too strongly. Other functionals' values weren't checked against measurements. Levels in wide-gap oxides and nitrides are probably less sure, since they move with the share of exact exchange. The large cell moved about 95% of r²SCAN's levels and bindings by 0.09 eV or less, though it tends to move a layered host's further. Searching 61 defects again, with three times the random moves, found a lower state in HSE06 for 5 of them, by 0.2 to 0.5 eV, and at 7 of 183 stable charges.", "definitions": "The two parts are nearest neighbours of their kinds of site, and an interstitial lies beside its partner or on an atom beside it. A binding energy is the separate parts' energy less the pair's, so it's positive where they attract. At a fixed charge the parts share it in the cheapest way that their counted states allow, which may leave a hole (h⁺) or an electron (e⁻) to the crystal. At a given Fermi level each has its own stable charge, and electrons come and go at that level. A neutral defect is the lowest of its neutral state and its charged ones with their carriers given to the crystal, at the band's edge or self-trapped. Each charge has the lowest sites, shape and spin that were found for it, so a level may join states on unlike sites. Levels are thermodynamic. Stable charges, structures and unlabelled values are HSE06's. A level at or just beyond an edge is of a localised state, and may lie inside the real gap, above all where HSE06's is too narrow. Another functional's values are for the same charges, from its own valence band, and may lie outside its own gap. They're left out where no such state was obtained in it, or its lowest isn't counted. A state isn't counted if a carrier has over 30% of its weight spread on the far half of the atoms, so shallow, hydrogen-like levels are missing, and such a donor or acceptor shows as charged across the gap. Nor is one in which the host breaks down at an extreme charge, by joining its anions with more holes than the parts bring or by further atoms leaving their sites, though most that have a milder charge's shape do count, as do most pairs with v_O at +2. Such states weren't searched in full. A state's energy is its cell's less the perfect cell's, with its electrons exchanged at the valence band's top and no reservoir for its atoms. Its nearest atoms are in Å from its middle. An atom's moment is the spin in its share of the cell, which can be a neighbour's dangling bond's. A small v is a vacancy.", "notes_with_values_in_HSE06_unless_they_name_another_method": ["At charges of +5 and above the search is much less sure in this polar host. In HSE06, like defects in polar HfO₂ and Hf₀.₅Zr₀.₅O₂ differed there by up to 2 eV.", "Some of these results are doubtful; see the notes after them."], "band_gap_eV": {"HSE06": 6.08, "PBE0": 6.85, "r2SCAN": 4.94}, "binding_energies": {"at_fixed_charge": [{"reaction": "Mg_Hf(0) + Mg_Hf(0) → Mg_Hf–Mg_Hf(0)", "binding_eV": {"HSE06": 1.49, "PBE0": 1.49, "r2SCAN": 1.38, "r2SCAN_in_the_large_cell": 1.37}}, {"reaction": "Mg_Hf(-2) + Mg_Hf(0) → Mg_Hf–Mg_Hf(-2)", "binding_eV": {"HSE06": 1.1, "PBE0": 1.1, "r2SCAN": 1.05, "r2SCAN_in_the_large_cell": 1.0}}, {"reaction": "Mg_Hf(-2) + Mg_Hf(-2) → Mg_Hf–Mg_Hf(-4)", "binding_eV": {"HSE06": -0.67, "PBE0": -0.67, "r2SCAN": -0.66, "r2SCAN_in_the_large_cell": -0.65}}], "by_fermi_level_in_HSE06": [{"fermi_level": "the host's own trapped hole's", "reaction": "Mg_Hf(+1) + Mg_Hf(+1) + 2 e⁻ → Mg_Hf–Mg_Hf(0)", "doubt": "Undecided, since in HSE06 it would move by -1.7 eV with the rearranged states that aren't counted.", "binding_eV": {"HSE06": 0.57}}, {"fermi_level": "mid-gap", "reaction": "Mg_Hf(-2) + Mg_Hf(-2) → Mg_Hf–Mg_Hf(-4)", "binding_eV": {"HSE06": -0.67}}, {"fermi_level": "the conduction band's bottom", "reaction": "Mg_Hf(-2) + Mg_Hf(-2) → Mg_Hf–Mg_Hf(-4)", "binding_eV": {"HSE06": -0.67}}], "between_neutral_defects_in_HSE06": {"binding_eV": {"HSE06": 1.49}, "with_their_carriers_in_the_crystal": []}}, "stable_charges_in_HSE06": [0, -2, -4], "charge_transition_levels": [{"transition": "(0/-2)", "above_valence_band_eV": {"HSE06": 1.33, "PBE0": 1.72, "r2SCAN": 0.45, "r2SCAN_in_the_large_cell": 0.47}, "below_conduction_band_in_HSE06_eV": 4.75}, {"transition": "(-2/-4)", "above_valence_band_eV": {"HSE06": 2.02, "PBE0": 2.4, "r2SCAN": 1.14, "r2SCAN_in_the_large_cell": 1.11}, "below_conduction_band_in_HSE06_eV": 4.06}], "levels_of_metastable_charges_between": [{"transition": "(0/-1)", "above_valence_band_eV": {"HSE06": 1.5, "r2SCAN": 0.49}, "below_conduction_band_in_HSE06_eV": 4.58}, {"transition": "(-1/-2)", "above_valence_band_eV": {"HSE06": 1.17, "r2SCAN": 0.4}, "below_conduction_band_in_HSE06_eV": 4.92}, {"transition": "(-2/-3)", "above_valence_band_eV": {"HSE06": 2.21, "r2SCAN": 1.19}, "below_conduction_band_in_HSE06_eV": 3.87}, {"transition": "(-3/-4)", "above_valence_band_eV": {"HSE06": 1.83, "r2SCAN": 1.09}, "below_conduction_band_in_HSE06_eV": 4.25}], "parts_alone": {"Mg_Hf": {"stable_charges_in_HSE06": [1, 0, -2], "charge_transition_levels": [{"transition": "(+1/0)", "above_valence_band_eV": {"HSE06": 0.76, "PBE0": 1.15, "r2SCAN": 0.08, "r2SCAN_in_the_large_cell": 0.05}, "below_conduction_band_in_HSE06_eV": 5.32}, {"transition": "(0/-2)", "above_valence_band_eV": {"HSE06": 1.14, "PBE0": 1.52, "r2SCAN": 0.28, "r2SCAN_in_the_large_cell": 0.28}, "below_conduction_band_in_HSE06_eV": 4.95}], "levels_of_metastable_charges_between": [{"transition": "(0/-1)", "above_valence_band_eV": {"HSE06": 1.17, "PBE0": 1.55, "r2SCAN": 0.16, "r2SCAN_in_the_large_cell": 0.16}, "below_conduction_band_in_HSE06_eV": 4.91}, {"transition": "(-1/-2)", "above_valence_band_eV": {"HSE06": 1.1, "PBE0": 1.49, "r2SCAN": 0.41, "r2SCAN_in_the_large_cell": 0.4}, "below_conduction_band_in_HSE06_eV": 4.98}]}}, "states": [{"method": "HSE06", "charge": 0, "stable_for_fermi_levels_eV": [0.0, 1.33], "net_spin_μB": 0, "structure": "One O lies between the sites, with 1 O at 1.45 Å, 1 Mg at 1.97 Å and 1 Hf at 2.15 Å. One Mg lies 0.36 Å from a 7-fold site of Hf, with 7 O at 1.97 to 2.39 Å. One Mg lies on a 7-fold site of Hf, with 6 O at 2.00 to 2.46 Å. A 3-fold site of O is empty, 1.01 Å from the O, 2.27 Å from the Mg and 2.32 Å from the Mg. Of the host's other atoms, these have drawn together: O–O from 2.72 to 1.46 Å. Of the host's other atoms, these have drawn apart: Hf–O from 2.14 to 3.10 Å.", "energy_eV": {"HSE06": 27609.242}, "of_which_Kumagai_Oba_correction_eV": 0, "nearest_atoms": ["O 1.00 0.00 -0.52", "Mg 0.80 -1.71 0.44", "Mg -1.87 1.39 0.38", "O 2.44 -0.20 -0.44", "O -0.54 -2.49 1.69", "O -3.12 2.28 1.66", "O -2.49 -0.40 -0.32", "O 2.17 -2.60 1.71", "O -0.58 2.48 -0.85", "O 2.03 -2.78 -0.89", "O -0.70 -2.45 -0.90", "Hf 0.70 1.32 -2.19", "O -3.32 2.37 -0.91", "O 0.61 -0.28 2.10", "O -0.47 2.69 1.72", "O -0.80 0.08 2.17", "O 2.02 2.33 -0.85", "O 1.57 -0.35 -3.01", "O -1.07 0.28 -2.81"], "next_state_found": {"method": "HSE06", "higher_by_eV": {"HSE06": 0.06}, "net_spin_μB": 0, "structure": "One Mg lies on a 7-fold site of Hf, with 7 O at 2.09 to 2.35 Å. One Mg lies 0.30 Å from a 7-fold site of Hf, with 7 O at 1.97 to 2.49 Å. Those two atoms are 4.02 Å apart. Of the host's other atoms, these have drawn together: O–O from 2.72 to 1.47 Å and O–O from 2.72 to 1.46 Å. Of the host's other atoms, these have drawn apart: O–Hf from 2.14 to 3.19 Å and Hf–O from 2.14 to 3.10 Å."}}, {"method": "HSE06", "charge": -1, "stable_for_fermi_levels_eV": null, "net_spin_μB": 1, "structure": "One Mg lies on a 7-fold site of Hf, with 7 O at 2.04 to 2.65 Å. One Mg lies 0.38 Å from a 7-fold site of Hf, with 7 O at 1.94 to 2.35 Å. Those two atoms are 4.16 Å apart. Of the host's other atoms, these have drawn together: O–O from 2.72 to 1.31 Å. Of the host's other atoms, these have drawn apart: Hf–O from 2.14 to 3.28 Å. Its largest moments, in μB, are 0.50 on O and 0.43 on O.", "energy_eV": {"HSE06": 27610.746}, "of_which_Kumagai_Oba_correction_eV": 0.482}, {"method": "HSE06", "charge": -2, "stable_for_fermi_levels_eV": [1.33, 2.02], "net_spin_μB": 0, "structure": "One Mg lies on a 7-fold site of Hf, with 7 O at 2.08 to 2.64 Å. One Mg lies on a 7-fold site of Hf, with 7 O at 1.97 to 2.44 Å. Those two atoms are 3.92 Å apart. Of the host's other atoms, these have drawn together: O–O from 2.72 to 1.47 Å. Of the host's other atoms, these have drawn apart: Hf–O from 2.14 to 3.25 Å.", "energy_eV": {"HSE06": 27611.911}, "of_which_Kumagai_Oba_correction_eV": 1.138, "nearest_atoms": ["Mg -1.33 1.44 -0.03", "Mg 1.33 -1.44 0.03", "O 1.31 0.21 -1.04", "O 2.79 -2.28 1.09", "O 0.11 -2.68 1.13", "O 0.16 2.41 1.05", "O -1.82 0.41 1.73", "O -0.14 0.04 -1.06", "O -2.93 0.39 -0.93", "O -2.51 2.83 1.11", "O 0.27 -2.60 -1.45", "O 0.82 -0.30 1.79", "O -2.35 2.87 -1.47", "O 3.01 -2.33 -1.50", "O 0.44 2.63 -1.59"], "next_state_found": {"method": "HSE06", "higher_by_eV": {"HSE06": 0.31}, "net_spin_μB": 0, "structure": "One O lies between the sites, with 1 O at 1.45 Å, 1 Mg at 2.11 Å and 2 Hf at 2.13 to 2.42 Å. One Mg lies on a 7-fold site of Hf, with 7 O at 2.06 to 2.51 Å. One Mg lies on a 7-fold site of Hf, with 6 O at 2.03 to 2.23 Å. A 3-fold site of O is empty, 1.22 Å from the O, 2.24 Å from the Mg and 2.34 Å from the Mg."}}, {"method": "HSE06", "charge": -3, "stable_for_fermi_levels_eV": null, "net_spin_μB": 1, "structure": "One Mg lies on a 7-fold site of Hf, with 7 O at 2.07 to 2.50 Å. One Mg lies on a 7-fold site of Hf, with 7 O at 2.04 to 2.52 Å. Those two atoms are 3.80 Å apart. Its largest moments, in μB, are 0.87 on O.", "energy_eV": {"HSE06": 27614.121}, "of_which_Kumagai_Oba_correction_eV": 1.913}, {"method": "HSE06", "charge": -4, "stable_for_fermi_levels_eV": [2.02, 6.08], "net_spin_μB": 0, "structure": "One Mg lies on a 7-fold site of Hf, with 7 O at 2.05 to 2.61 Å. One Mg lies on a 7-fold site of Hf, with 7 O at 2.01 to 2.55 Å. Those two atoms are 3.56 Å apart.", "energy_eV": {"HSE06": 27615.952}, "of_which_Kumagai_Oba_correction_eV": 2.854, "nearest_atoms": ["Mg -1.28 -1.23 0.01", "Mg 1.28 1.23 -0.01", "O 0.35 -0.31 -0.89", "O -2.28 0.35 -0.85", "O -0.82 -0.37 1.87", "O 1.83 0.31 1.81", "O -0.16 2.30 1.11", "O -2.77 -2.32 1.11", "O 3.04 0.31 -0.87", "O -0.10 -2.74 1.17", "O 2.51 2.71 1.16", "O 2.37 2.75 -1.43", "O -0.25 -2.81 -1.42", "O -0.41 2.44 -1.48", "O -3.03 -2.46 -1.49"], "next_state_found": {"method": "HSE06", "higher_by_eV": {"HSE06": 0.14}, "net_spin_μB": 0, "structure": "One Mg lies on a 7-fold site of Hf, with 6 O at 2.03 to 2.37 Å. One Mg lies on a 7-fold site of Hf, with 7 O at 2.05 to 2.54 Å. Those two atoms are 3.22 Å apart."}}], "search": {"charges_tried": [-6, -5, -4, -3, -2, -1, 0, 1, 2], "r2SCAN_relaxations_in_the_small_cell": 581, "r2SCAN_relaxations_in_the_main_cell": 58, "HSE06_relaxations": 61}, "host_crystal": {"lattice": "relaxed in r²SCAN", "primitive_cell_Å": ["0.0000 5.0304 0.0000", "0.0000 0.0000 5.0591", "5.2463 0.0000 0.0000"], "atoms_Å": ["Hf 0.1704 1.1720 0.0018", "Hf 5.0759 3.8585 2.5313", "Hf 2.4527 1.1720 2.5313", "Hf 2.7936 3.8585 0.0018", "O 0.6975 2.1630 1.8247", "O 4.5489 2.8675 4.3542", "O 1.9257 2.1630 4.3542", "O 3.3206 2.8675 1.8247", "O 1.2181 4.8348 3.7957", "O 4.0283 0.1956 1.2662", "O 1.4051 4.8348 1.2662", "O 3.8412 0.1956 3.7957"], "static_permittivity_in_r2SCAN_xx_yy_zz": [19.2, 23.7, 22.0], "supercells": {"small": {"atoms": 96, "nearest_image_Å": 10.5}, "main": {"atoms": 144, "nearest_image_Å": 12.4, "matrix": [[-2, 1, -1], [1, -2, -1], [-1, -2, 1]], "k_point": [0.188, 0.187, -0.25]}, "large": {"atoms": 312, "nearest_image_Å": 16}}}, "notes_on_the_results": {"notes_with_values_in_HSE06_unless_they_name_another_method": ["In HSE06 this host's cell holds several electrons about 0.5 eV under the conduction band even around isovalent Zr, so a level within 0.7 eV of that band may be partly the host's own.", "Mg_Hf–Mg_Hf(0) has more of the host's atoms off their sites than at -4, so its further carriers may be held by the rearranged host as much as by the defect.", "Mg_Hf–Mg_Hf(-4) has a charge correction of 2.9 eV, so its energy is less sure.", "Mg_Hf–Mg_Hf(+1) has a state in which atoms of the host have joined or left their sites to take the further holes, which isn't counted. It would lie under the less positive charges for a Fermi level below 0.99 eV.", "Mg_Hf–Mg_Hf(+2) has a state in which atoms of the host have joined or left their sites to take the further holes, which isn't counted. It would lie under the less positive charges for a Fermi level below 0.74 eV.", "Mg_Hf(+1) has more bonds between the host's anions than at -2, so its further holes may be held by the rearranged host as much as by the defect.", "Mg_Hf(0) has more of the host's atoms off their sites than at -2, so its further carriers may be held by the rearranged host as much as by the defect.", "As the cell gives it, Mg_Hf would also take the charge -4 and -6 within 0.7 eV of the conduction band. That isn't counted, as those electrons may be the host's own, and so may those of any level as near to that band.", "Mg_Hf(+1) has a state in which atoms of the host have joined or left their sites to take the further holes, which isn't counted. It would lie under the less positive charges for a Fermi level below 0.99 eV. The state that is given lies 0.23 eV above it.", "Mg_Hf(+2) has a state in which atoms of the host have joined or left their sites to take the further holes, which isn't counted. It would lie under the less positive charges for a Fermi level below 1.16 eV.", "In HSE06 the host traps a hole by itself, 0.30 eV from the band's edge, so a further one that a defect holds no more than 0.05 eV deeper isn't counted."]}, "run_times": ["search of many r²SCAN relaxations, four at a time, in the small cell, 11 runs (96 atoms): 1,475 to 5,391 s each on 16 vCPUs (AMD EPYC).", "r²SCAN relaxation, in the main cell, 59 runs: 72 to 1,177 s each on 8 vCPUs (AMD EPYC, Intel Xeon).", "HSE06 band edges, in the primitive cell (12 atoms): 27 s on 32 vCPUs (AMD EPYC).", "r²SCAN band edges, in the primitive cell, 2 runs (12 atoms): 8 to 29 s each on 32 vCPUs (AMD EPYC).", "HSE06 relaxation, in the main cell, 62 runs: 7 to 448 s each on one H100.", "r²SCAN relaxation, in the large cell, 5 runs: 5 to 15 s each on one H100.", "PBE0 relaxation, in the main cell, 5 runs: 6 to 12 s each on one H100.", "PBE0 band edges, in the primitive cell (12 atoms): 25 s on 32 vCPUs (AMD EPYC)."]}